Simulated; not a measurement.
{"formula": "Zr2CoNi", "space_group": "P-1", "property": "relaxed structure and formation energy", "method": {"name": "r²SCAN", "program": "dft", "known_error": "On alloys and other crystals with few anions or none in our tests, it missed measured formation enthalpies by 0.05 eV per atom and volumes by 1.5% on average. Its competing phases and elements may have used any of our builds. Put on one zero, their energies agreed within 0.13 meV per atom in nine of ten, but about one magnetic run in fifty ended in another state."}, "notes": ["A learned potential took the relaxation's first steps, and DFT finished it. No distortion of lower symmetry was looked for, except any that an order of spins or orbitals brings, so the crystal may be unstable against one.", "The hull is built from a list of measured and predicted phases of these elements, in the same method. Most of those were relaxed by a learned potential and then loosely by DFT, which in a few left the potential's cell as it was.", "In our tests the cohesive energies of 22 transition metals missed by 0.4 eV per atom on average, and a compound carries its elements' errors in proportion.", "The states at the Fermi level are averaged over about 0.1 eV.", "A label such as Zr1 counts that element's sites, in the structure's order.", "The formation energy is relative to ω-Zr (lower in r²SCAN than its usual form), ferromagnetic fcc Co (lower in r²SCAN than its usual form) and ferromagnetic fcc Ni.", "r²SCAN puts the magnetic metals Cr, Fe and Co too low in energy beside many of their compounds, so one that has been made can seem unstable, most of all where that element is among its competing phases. In our tests, the formation energies of CoSb, Co₂P, Zr₂Co, HfCo₂, FeGe, FeSi and Cr₃Si lay about 0.1 to 0.2 eV per atom above measured ones, but those of Pt's alloys with Cr or Fe (CrPt₃, FePt, FePt₃ and Fe₃Pt) lay about as far below."], "values": {"formation_energy_eV_per_atom": -0.327, "energy_above_hull_meV_per_atom": 60, "cohesive_energy_eV_per_atom": 5.52, "band_gap_eV": 0.0, "states_at_fermi_level_per_eV_per_atom": 0.85, "unenhanced_sommerfeld_coefficient_mJ_per_K2_per_mol_of_atoms": 2.0, "density_g_per_cm3": 7.67, "volume_Å3_per_atom": 16.24, "magnetic_order": "none", "dimensions_of_bonding": 3, "is_polar": false, "nearest_neighbours_Å": {"Ni–Ni": 2.57, "Co–Ni": 2.63, "Zr–Co": 2.64, "Zr–Ni": 2.65}, "neighbours": {"Zr1": "3 Ni (1 at 2.65, 1 at 2.67 and 1 at 2.79 Å), 4 Co at 2.65 to 2.83 Å and 8 Zr at 3.22 to 3.42 Å", "Zr2": "3 Co (1 at 2.64, 1 at 2.65 and 1 at 2.68 Å), 4 Ni at 2.65 to 2.76 Å and 8 Zr at 3.22 to 3.48 Å", "Co": "2 Ni at 2.63 and 3.10 Å, 7 Zr at 2.64 to 2.83 Å and 1 Co at 2.69 Å", "Ni": "1 Ni at 2.57 Å, 2 Co at 2.63 and 3.10 Å and 7 Zr at 2.65 to 2.79 Å"}, "lowest_mixture_of_other_formulas": [{"formula": "ZrCo", "space_group": "Pm-3m", "share_of_atoms": 0.5, "formation_energy_eV_per_atom": -0.318, "structure_is_from": "the Materials Project"}, {"formula": "ZrNi", "space_group": "Cmcm", "share_of_atoms": 0.5, "formation_energy_eV_per_atom": -0.456, "structure_is_from": "the Materials Project"}], "energy_above_that_mixture_meV_per_atom": 60}, "structure": {"cell": {"a": 5.201, "b": 5.199, "c": 5.195, "alpha": 102.34, "beta": 101.62, "gamma": 101.67}, "sites": [["Zr", "2i", 0.2186, 0.3093, 0.045], ["Zr", "2i", 0.2247, 0.8025, 0.5685], ["Co", "2i", 0.3255, 0.8416, 0.0963], ["Ni", "2i", 0.3345, 0.3236, 0.5688]], "relaxed_in": "r²SCAN", "before_relaxation": {"source": "a calculated one from the Alexandria database", "space_group": "P-1", "cell": {"a": 5.186, "b": 5.266, "c": 5.269, "alpha": 102.2, "beta": 101.78, "gamma": 101.87}, "sites": [["Zr", "2i", 0.2176, 0.3095, 0.0433], ["Zr", "2i", 0.2223, 0.8013, 0.5694], ["Co", "2i", 0.3272, 0.8435, 0.0991], ["Ni", "2i", 0.3352, 0.3223, 0.567]]}}, "notes_on_the_results": {"notes": ["Another structure of this formula, one from the Materials Project in space group Amm2, lies 13 meV per atom below the crystal. That structure has a formation energy of −0.340 eV per atom and 16.4 Å³ per atom, and is listed with 4 atoms in its primitive cell. On its own mesh of k-points, that structure's gap is zero in r²SCAN.", "No lower state came from starting with parallel or opposed spins."]}, "run_times": {"relaxation_and_ground_state": ["The learned potential PET-OMat, first guess at the structure, which DFT may not use (8 atoms): 9 s on 4 vCPUs (AMD EPYC).", "r²SCAN single point, 2 runs (8 atoms): 26 s (280 k-points, light settings) and 28 s (96 k-points, spin-polarised) on 4 vCPUs (AMD EPYC).", "r²SCAN single point, 12 runs: from 8 s (8 atoms, 384 k-points, light settings) to 50 s (16 atoms, 160 k-points, spin-polarised, light settings) on 16 vCPUs (AMD EPYC), summing to 4.7 min.", "r²SCAN relaxation (8 atoms, 7×7×7 k-mesh, 7 steps): 34 s on 16 vCPUs (Intel Xeon).", "r²SCAN single point with band energies (8 atoms, 392 k-points, bands at 914 k-points): 20 s on 16 vCPUs (AMD EPYC).", "Together these used 94 vCPU-minutes."]}}